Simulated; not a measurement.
{"formula": "C11H16O6", "space_group": "P2_1", "property": "effective masses", "method": {"name": "r²SCAN+rVV10 without spin–orbit coupling or phonons, as the bare bands' conductivity masses, averaged over each edge's carriers at 300 K", "program": "The DFT code and BoltzTraP2 26.3.1"}, "notes": ["A carrier's mass is the harmonic mean over directions.", "The distance to the next band is the least at one k-point, among the states within 0.1 eV of the edge.", "Values are capped at 50 mₑ. A heavier mass is only rough, and the interpolation's noise can make it far too light.", "Coordinates of k are in the reciprocal axes of the conventional cell.", "The remaining notes are on the crystal's structure and ground state.", "In a crystal of molecules, the gap in r²SCAN+rVV10 was typically 35 to 45% narrower than by G₀W₀ in our tests."], "values": {"electron_mass_mₑ": 3.1, "electron_masses_by_direction_mₑ": {"along b": 2.1, "along a": 2.1, "normal to the ab plane": "over 50"}, "electron_density_of_states_mass_mₑ": 4.3, "effective_density_of_conduction_states_at_300_K_per_cm3": 2.2e+20, "conduction_bottom_at": "zone-boundary point k = (0.5, 0, −0.5)", "distance_to_the_next_conduction_band_eV": 0.2, "hole_mass_mₑ": 6.5, "hole_masses_by_direction_mₑ": {"along b": 2.5, "at 2° from c": 16, "at 2° from the normal to the bc plane": "over 50"}, "hole_density_of_states_mass_mₑ": 7.4, "effective_density_of_valence_states_at_300_K_per_cm3": 5.1e+20, "valence_top_at": "zone-boundary point k = (0, 0, 0.5)", "distance_to_the_next_valence_band_eV": 0.03}, "structure": {"cell": {"a": 7.693, "b": 8.361, "c": 9.248, "beta": 96.57}, "sites": [["C", "2a", 0.0682, 0, 0.3217], ["C", "2a", 0.0919, 0.5863, 0.636], ["C", "2a", 0.1505, 0.7145, 0.7484], ["C", "2a", 0.1581, 0.6979, 0.0056], ["C", "2a", 0.216, 0.5976, 0.1356], ["C", "2a", 0.2445, 0.4721, 0.6149], ["C", "2a", 0.2827, 0.0507, 0.8378], ["C", "2a", 0.3018, 0.8118, 0.7027], ["C", "2a", 0.3522, 0.144, 0.9697], ["C", "2a", 0.4152, 0.5586, 0.6139], ["C", "2a", 0.4443, 0.7092, 0.6572], ["H", "2a", 0.0238, 0.5976, 0.425], ["H", "2a", 0.0396, 0.9389, 0.2176], ["H", "2a", 0.0407, 0.7927, 0.7644], ["H", "2a", 0.1132, 0.9107, 0.4032], ["H", "2a", 0.1108, 0.5131, 0.1489], ["H", "2a", 0.1731, 0.0865, 0.3133], ["H", "2a", 0.1238, 0.3045, 0.4933], ["H", "2a", 0.2515, 0.8912, 0.6139], ["H", "2a", 0.2558, 0.3851, 0.7045], ["H", "2a", 0.2423, 0.198, 0.0163], ["H", "2a", 0.2351, 0.6718, 0.2328], ["H", "2a", 0.3329, 0.5289, 0.1214], ["H", "2a", 0.4333, 0.2418, 0.9364], ["H", "2a", 0.4311, 0.0716, 0.0498], ["H", "2a", 0.4297, 0.266, 0.3488], ["H", "2a", 0.5195, 0.4892, 0.5743], ["O", "2a", 0.0494, 0.6738, 0.5039], ["O", "2a", 0.0742, 0.8205, 0.006], ["O", "2a", 0.1622, 0.0943, 0.7507], ["O", "2a", 0.2079, 0.3901, 0.4799], ["O", "2a", 0.2067, 0.6328, 0.8826], ["O", "2a", 0.3704, 0.9128, 0.824]], "relaxed_in": "r²SCAN+rVV10", "starting_structure": "a measured one from the Crystallography Open Database"}, "ground_state": {"method": "r²SCAN+rVV10", "program": "dft", "energy_above_hull_meV_per_atom": 193, "magnetic_order": "none"}, "notes_on_the_results": {"notes": ["Electrons, whose edge lies at the zone-boundary point k = (0.5, 0, −0.5): 2.06 mₑ along b, 2.14 along a and 1600 normal to the ab plane, with a harmonic mean of 3.15. Their density-of-states mass, with all bands and valleys, is 4.31 mₑ. At the edge's own wavevector, the next band lies 0.34 eV higher. Among the states within 0.1 eV of the edge, that vertical distance falls to about 0.20 eV.", "Holes, whose edge lies at the zone-boundary point k = (0, 0, 0.5): 2.55 mₑ along b, 15.6 at 2° from c and 160 at 2° from the normal to the bc plane, with a harmonic mean of 6.48. Their density-of-states mass, with all bands and valleys, is 7.40 mₑ. At the edge's own wavevector, the next band lies 0.24 eV lower. Among the states within 0.1 eV of the edge, that vertical distance falls to about 0.03 eV.", "The remaining notes are on the crystal's structure and ground state.", "Its volume ends 7% smaller than in the measured structure from which it began. The calculation leaves out thermal and zero-point expansion."], "on_the_method": {"known_error": "We have no test on crystals of molecules or on bands as narrow as its electrons' and holes', whose masses depend strongly on the functional, and whose real carriers often hop as small polarons."}}, "run_times": {"this_property": ["r²SCAN+rVV10 single point with band energies, 6 runs (66 atoms, 3×3×3 k-mesh): from 9 s (bands at 2 k-points) to 2.2 min (bands at 320 k-points) on 16 vCPUs, summing to 7.7 min.", "BoltzTraP2, band interpolation and Boltzmann transport (66 atoms, 6 bands, 453 irreducible k-points): 3 s on 4 vCPUs (Intel Xeon).", "Together these used 2.0 vCPU-hours."]}}